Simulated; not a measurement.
{"formula": "C13H23ClO", "space_group": "P2_1", "property": "relaxed structure and formation energy", "method": {"name": "r²SCAN+rVV10", "program": "dft", "known_error": "On molecular and organic crystals with hydrogen in our tests, none with a Hubbard U, it put 14 formation energies 0.1 eV per atom below their measured enthalpies, and made volumes 5% too small, on average. Its competing phases and elements may have used any of our builds. Put on one zero, their energies agreed within 0.13 meV per atom in nine of ten, but about one magnetic run in fifty ended in another state."}, "notes": ["The hull is built from a list of measured and predicted phases of these elements, in the same method. Most of those were relaxed by a learned potential and then loosely by DFT, which in a few left the potential's cell as it was.", "The formation energy leaves out zero-point energy, which matters with so much hydrogen.", "The cohesive energy is relative to free atoms, and not to free molecules.", "An organic compound can lie far above the hull and still keep, since its bonds change only over high barriers.", "The groups are judged by their atoms' distances, and leave out bonds to metals.", "A label such as C1 counts that element's sites, in the structure's order.", "The formation energy is relative to graphite, H₂ molecules, O₂ molecules and Cl₂ molecules.", "Our list of phases has no other structure of this formula, so none was compared.", "In a crystal of molecules, the gap in r²SCAN+rVV10 was typically 35 to 45% narrower than by G₀W₀ in our tests."], "values": {"formation_energy_eV_per_atom": -0.223, "energy_above_hull_meV_per_atom": 74, "cohesive_energy_eV_per_atom": 4.38, "band_gap_eV": 5.01, "gap_is_direct": true, "least_direct_gap_eV": 5.01, "density_g_per_cm3": 1.28, "volume_Å3_per_atom": 7.89, "magnetic_order": "none", "covalent_groups_of_non_metals_per_formula_unit": {"C13H23ClO": 1}, "dimensions_of_bonding": 0, "is_polar": true, "nearest_neighbours_Å": {"H–O": 0.97, "C–H": 1.09, "C–O": 1.43, "C–C": 1.51, "C–Cl": 1.85}, "neighbours": {"C1, C3, C5, C8 and C11": "2 H at 1.09 to 1.10 Å (106 to 107° apart) and 2 C at 1.51 to 1.54 Å (C–C–C 111 to 117°)", "C2 and C7": "1 H at 1.10 Å and 3 C at 1.52 to 1.55 Å", "C4, C9 and C13": "3 H at 1.09 to 1.10 Å and 1 C at 1.52 to 1.53 Å", "C6": "1 O at 1.43 Å and 3 C (2 at 1.53 and 1 at 1.54 Å)", "C10": "1 H at 1.09 Å, 2 C at 1.51 Å (C–C–C 112°) and 1 Cl at 1.85 Å", "C12": "4 C (2 at 1.53, 1 at 1.54 and 1 at 1.55 Å)", "H1, H2, H3, H4, H5, H6, H7, H8, H9, H10, H11, H12, H13, H14, H15, H16, H17, H18, H19, H20, H22 and H23": "1 C at 1.09 to 1.10 Å", "H21": "1 O at 0.97 Å, facing 1 Cl at 2.31 Å (O–H···Cl 175°)", "O": "1 H at 0.97 Å and 1 C at 1.43 Å", "Cl": "1 C at 1.85 Å"}, "lowest_mixture_of_other_formulas": [{"formula": "CH4", "space_group": "I-43m", "share_of_atoms": 0.658, "formation_energy_eV_per_atom": -0.258, "structure_is_from": "the Materials Project"}, {"formula": "C", "share_of_atoms": 0.21}, {"formula": "(H3O)Cl", "space_group": "R3m", "share_of_atoms": 0.132, "formation_energy_eV_per_atom": -0.969, "structure_is_from": "the Materials Project"}], "energy_above_that_mixture_meV_per_atom": 74}, "structure": {"cell": {"a": 6.402, "b": 7.895, "c": 11.916, "beta": 95.03}, "sites": [["C", "2a", 0.0305, -0.0004, 0.1793], ["C", "2a", 0.0354, 0.8836, 0.2819], ["C", "2a", 0.0492, 0.9887, 0.3898], ["C", "2a", 0.155, 0.2674, 0.7256], ["C", "2a", 0.1934, 0.2359, 0.0794], ["C", "2a", 0.2153, 0.1237, 0.1844], ["C", "2a", 0.2163, 0.2308, 0.2925], ["C", "2a", 0.2319, 0.1133, 0.3949], ["C", "2a", 0.3245, 0.5, 0.3945], ["C", "2a", 0.3425, 0.3846, 0.0807], ["C", "2a", 0.3518, 0.4818, 0.1905], ["C", "2a", 0.3768, 0.3785, 0.3006], ["C", "2a", 0.3968, 0.8184, 0.6716], ["H", "2a", 0.0333, 0.9233, 0.1024], ["H", "2a", 0.0356, 0.2914, 0.0736], ["H", "2a", 0.0982, 0.5584, 0.6061], ["H", "2a", 0.0644, 0.9042, 0.4631], ["H", "2a", 0.0605, 0.291, 0.2875], ["H", "2a", 0.1171, 0.571, 0.8281], ["H", "2a", 0.1526, 0.1847, 0.6519], ["H", "2a", 0.1609, 0.1864, 0.8004], ["H", "2a", 0.1781, 0.8068, 0.2832], ["H", "2a", 0.1612, 0.5418, 0.3831], ["H", "2a", 0.2035, 0.1586, 0.0038], ["H", "2a", 0.1998, 0.5475, 0.1876], ["H", "2a", 0.2354, 0.1877, 0.4724], ["H", "2a", 0.3002, 0.3415, 0.7296], ["H", "2a", 0.2986, 0.4696, 0.0106], ["H", "2a", 0.2896, 0.926, 0.6728], ["H", "2a", 0.3508, 0.7231, 0.7304], ["H", "2a", 0.3505, 0.4409, 0.4773], ["H", "2a", 0.3793, 0.0431, 0.3976], ["H", "2a", 0.3787, 0.7641, 0.5869], ["H", "2a", 0.4036, 0.9601, 0.1227], ["H", "2a", 0.425, 0.6122, 0.395], ["H", "2a", 0.471, 0.5812, 0.1916], ["O", "2a", 0.4079, 0.0301, 0.1897], ["Cl", "2a", 0.3936, 0.8166, 0.9534]], "relaxed_in": "r²SCAN+rVV10", "before_relaxation": {"source": "a measured one from the Crystallography Open Database", "space_group": "P2_1", "cell": {"a": 6.516, "b": 8.084, "c": 12.148, "beta": 94.75}, "sites": [["C", "2a", 0.0378, 0, 0.1798], ["C", "2a", 0.0411, 0.8856, 0.2797], ["C", "2a", 0.0563, 0.9882, 0.3857], ["C", "2a", 0.1459, 0.272, 0.7276], ["C", "2a", 0.1981, 0.2312, 0.0816], ["C", "2a", 0.2187, 0.122, 0.1839], ["C", "2a", 0.2216, 0.2252, 0.2904], ["C", "2a", 0.2353, 0.1101, 0.3906], ["C", "2a", 0.3276, 0.4893, 0.3908], ["C", "2a", 0.3444, 0.3769, 0.0824], ["C", "2a", 0.3549, 0.471, 0.1907], ["C", "2a", 0.3787, 0.3701, 0.2981], ["C", "2a", 0.398, 0.8118, 0.6754], ["H", "2a", 0.039, 0.9355, 0.1133], ["H", "2a", 0.061, 0.2805, 0.0767], ["H", "2a", 0.072, 0.5525, 0.6112], ["H", "2a", 0.073, 0.9205, 0.4537], ["H", "2a", 0.085, 0.2765, 0.287], ["H", "2a", 0.093, 0.5625, 0.825], ["H", "2a", 0.142, 0.2005, 0.659], ["H", "2a", 0.157, 0.2015, 0.796], ["H", "2a", 0.167, 0.8145, 0.28], ["H", "2a", 0.175, 0.5205, 0.382], ["H", "2a", 0.203, 0.1655, 0.0152], ["H", "2a", 0.225, 0.5335, 0.1894], ["H", "2a", 0.236, 0.1775, 0.4585], ["H", "2a", 0.272, 0.3315, 0.7277], ["H", "2a", 0.306, 0.4535, 0.0254], ["H", "2a", 0.307, 0.9095, 0.676], ["H", "2a", 0.355, 0.7405, 0.73], ["H", "2a", 0.357, 0.4425, 0.462], ["H", "2a", 0.364, 0.0495, 0.3923], ["H", "2a", 0.381, 0.7655, 0.5997], ["H", "2a", 0.405, 0.9775, 0.136], ["H", "2a", 0.413, 0.5895, 0.391], ["H", "2a", 0.454, 0.5585, 0.1914], ["O", "2a", 0.4085, 0.0299, 0.1887], ["Cl", "2a", 0.3995, 0.8112, 0.9533]]}}, "measured": ["Measured at 193 K: a = 6.516 Å, b = 8.084 Å, c = 12.148 Å and β = 94.75° (Journal of Organic Chemistry, 2006; COD 4021496). The relaxed volume is 5.9% smaller. In the measured cell, the relaxed fractional coordinates put every atom but H within 0.10 Å of its measured place, and every H within 0.24 Å. A measured place of H is often rough, above all where it was found with X-rays, which hardly see H and put it too near the atom that it is bonded to."], "notes_on_the_results": {"notes": ["DFT reaches this structure both by itself and after a learned potential has taken the relaxation's first steps. No distortion of lower symmetry was looked for, except any that an order of spins or orbitals brings, so the crystal may be unstable against one.", "Its volume ends 6% smaller than in the measured structure from which it began. The calculation leaves out thermal and zero-point expansion.", "The strongest bonds, judged by their lengths, form separate C₁₃H₂₃OCl groups, and the shortest contact between those is H–H at 2.23 Å. Between atoms other than H it is O–Cl at 3.28 Å.", "No moments survive from a start with parallel spins.", "The band gap is direct, at a point near k = (0.04, 0.01, 0.04). The conduction bands are as low at the zone-boundary point k = (0, 0.5, 0), to within 0.01 eV. Here k is in the reciprocal axes of the conventional cell."]}, "run_times": {"relaxation_and_ground_state": ["The learned potential PET-MAD, first guess at the structure, which DFT may not use (76 atoms): 56 s on 4 vCPUs (AMD EPYC).", "r²SCAN+rVV10 single point, 2 runs (76 atoms, 18 k-points, spin-polarised): 23 to 24 s each on 16 vCPUs (AMD EPYC).", "r²SCAN+rVV10 relaxation, 4 runs (76 atoms): from 21 s (12 k-points, 7 steps) to 36 s (18 k-points, 10 steps) on 16 vCPUs (AMD EPYC), summing to 1.8 min.", "r²SCAN+rVV10 single point with band energies, 6 runs (76 atoms, 16 k-points): from 11 s (bands at 14 k-points) to 48 s (bands at 55 k-points) on 16 vCPUs, summing to 2.1 min.", "Together these used 79 vCPU-minutes."]}}